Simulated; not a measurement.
{"formula": "NaMnBr4", "space_group": "C2/c", "property": "magnetic ordering temperature, exchange couplings and magnons", "method": {"name": "r²SCAN+U+rVV10 (U = 1.7 eV on Mn) fit to collinear orders' energies, with a classical Monte Carlo", "program": "The DFT code and UppASD 6.0.2", "known_error": "On oxides and fluorides with a U it was mostly too low, and came within a quarter of the measured ordering temperature for 7 of 9 in our first test but only 1 of 11 in a second, where it gave 0.1 to 2 times the measured one, and it was far too high for a ferromagnetic iodide."}, "notes": ["These values belong to the calculated collinear order, which may well not be the real one, and another order would have others.", "The couplings are from the energies of collinear orders, with the relaxed crystal held. 10 runs were made, in cells of up to 24 atoms. The k-meshes have 32 to 81 points.", "The Curie–Weiss temperature is much rougher than an ordering temperature, and can have the wrong sign where couplings compete.", "With the same couplings, quantum spins S would have mean-field and Curie–Weiss temperatures (S + 1)/S times as large as these classical ones.", "With a U the couplings and magnons may still be too strong. Classical spins order too low, which can hide that in the temperature.", "The remaining notes are on the crystal's structure and ground state.", "In our tests on five chlorides and bromides, the gap in r²SCAN with a U was up to 1.5 eV too narrow.", "r²SCAN+U+rVV10 can choose the wrong magnetic order, or give one to a crystal that really has none."], "caution": "Some of these results are doubtful; see the notes after them.", "values": {"neel_temperature_K": null}, "structure": {"cell": {"a": 16.243, "b": 3.942, "c": 12.462, "beta": 123.3}, "sites": [["Na", "4e", 0, 0.2481, 0.25], ["Mn", "4c", 0.25, 0.25, 0], ["Br", "8f", 0.0817, 0.2507, 0.9556], ["Br", "8f", 0.202, 0.1775, 0.3291]], "relaxed_in": "r²SCAN+U+rVV10 (U = 1.7 eV on Mn)", "starting_structure": "a calculated one from the Alexandria database"}, "ground_state": {"method": "r²SCAN+U+rVV10", "program": "dft", "energy_above_hull_meV_per_atom": 60, "magnetic_order": "antiferromagnetic"}, "notes_on_the_results": {"notes": ["The fit is too poor for any of the figures below to be given as a value. Such a misfit comes from couplings of more than two spins, from orbitals that are filled differently in different orders, or from longer couplings than could be fitted.", "They are fitted to E = −Σ J e·e over pairs of unit vectors, so a positive J favours parallel spins. There are 3 couplings, out to 7.0 Å, which take in those of longer bonds. Of the couplings, 1 is too small to tell from none, and taken as none. The model lacks a coupling between spins two steps apart along a row of neighbours, at 7.9 Å, which no order in a merely doubled cell can show. The fit misses the energies by 0.63 meV per spin, where those energies span 9.6 meV per spin. The spins are Mn 4.0 μB, by the orders' net moments.", "The chief couplings in meV, each with the first atom's number of such neighbours and how their spins lie: Mn–Mn −3.06 (2 at 3.94 Å, opposed), +1.45 (4 at 6.54 Å, half opposed).", "All of one atom's couplings add up to: Mn +6.13 meV. In such a sum each counts as positive where it favours this order. In the model, parallel spins lie 3.2 meV per spin above this order, with the structure held.", "Cooled in UppASD, the model ends in a spiral or canted state, 0.34 meV per spin below this order. That gain is 10.1% of the cooled state's energy. In that state the Mn–Mn pairs at 6.54 Å that are opposed in this order have a mean cosine of +0.22, and the Mn–Mn pairs at 6.54 Å that are parallel in this order have a mean cosine of +0.22. The gain is under twice what the fit misses its own energies by, so it doesn't show which state is really lower.", "In a classical Monte Carlo (UppASD) the cooled state orders at 5.9 K, against 26 K in mean field. That state isn't the collinear order that was calculated. In one direction its order has next to no stiffness, since its layers or chains are hardly coupled or since couplings cancel, and a lone layer or chain of such spins never quite orders. So the Monte Carlo's figure is only an estimate: the temperature at which the order spreads across the finite sample that was simulated, or across one of its layers. Whether and where the real crystal orders would depend on its anisotropy and on quantum fluctuations, which are left out. The Curie–Weiss temperature is −1.2 K for these classical spins."]}, "run_times": {"this_property": ["r²SCAN+U+rVV10 single point, 10 runs (spin-polarised): from 14 s (12 atoms, 81 k-points) to 35 s (24 atoms, 36 k-points) on 16 vCPUs (Intel Xeon), summing to 3.8 min.", "UppASD, classical Heisenberg Monte Carlo temperature scan with the model's ground state (4 spins and 12 couplings per cell, supercells of some thousands of spins): 58 s on 16 vCPUs (AMD EPYC).", "Together these used 76 vCPU-minutes."]}}